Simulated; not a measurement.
{"formula": "Fe2Ti3Sb(PO4)6", "space_group": "P1", "property": "refractive index and optical absorption", "method": {"name": "r²SCAN+U by independent particles, moved to HSE06's gap, without excitons, local fields, phonons or spin–orbit coupling", "program": "dft", "known_error": "We have no test on magnets, and in our tests on 54 other crystals with direct gaps over 1.2 eV, it missed the refractive index measured below the gap by 3% on average."}, "notes": ["In a magnet one shift for all transitions is crude, and those within an ion's own shell, which colour many such crystals, are missing. If p, d or f levels of Sb form a band edge, spin–orbit coupling mixes them, which can brighten a weak or forbidden transition, though not one that parity forbids.", "HSE06 can hold up moments and open a false gap in a compound that is really a metal, as many with one d electron or a mixed valence are.", "The onsets share the error of HSE06's gap. In our tests on 44 magnetic insulators of 3d metals, HSE06 missed the measured gap, mostly an edge of absorption, by 0.7 eV on average, and was usually too wide.", "Coordinates of k are in the reciprocal axes of the conventional cell.", "The remaining notes are on the crystal's structure and ground state.", "In our tests on oxides, the gap in r²SCAN with a U missed measured ones by 0.5 eV on average, and was about as often too wide as too narrow.", "r²SCAN+U can choose the wrong magnetic order, or give one to a crystal that really has none.", "With a U, an order of the d orbitals can distort a crystal far more than it really does."], "caution": "Some of these results are doubtful; see the notes after them.", "values": {"refractive_index_at_long_wavelengths": 1.86, "electronic_permittivity": 3.48, "refractive_index_at_589_nm": 1.95, "refractive_index_at_589_nm_by_polarisation": {"at 56° from c": 1.86, "at 54° from b": 1.87, "at 35° from c": 2.12}, "birefringence_at_long_wavelengths": 0.045, "birefringence_at_589_nm": 0.255, "abbe_number": null, "onset_of_direct_absorption_at_1_per_μm_eV": 1.96, "onset_above_band_gap_eV": 0.11, "onset_of_direct_absorption_at_10_per_μm_eV": 2.24, "direct_absorption_at_589_nm_per_μm": 0, "efficiency_of_an_ideal_solar_cell_0.5_μm_thick_by_direct_absorption_percent": 11.3}, "structure": {"cell": {"a": 8.404, "b": 8.476, "c": 8.479, "alpha": 61.98, "beta": 62.28, "gamma": 62.31}, "sites": [["Fe", "1a", 0, 0, 0], ["Fe", "1a", 0.497, 0.5015, 0.4952], ["Ti", "1a", 0.3453, 0.344, 0.3447], ["Ti", "1a", 0.6479, 0.6482, 0.6517], ["Ti", "1a", 0.855, 0.8592, 0.8555], ["Sb", "1a", 0.1482, 0.151, 0.1557], ["P", "1a", 0.0551, 0.7431, 0.4581], ["P", "1a", 0.2468, 0.5566, 0.9307], ["P", "1a", 0.4521, 0.053, 0.7459], ["P", "1a", 0.5566, 0.9298, 0.2494], ["P", "1a", 0.7439, 0.4536, 0.0544], ["P", "1a", 0.9262, 0.2514, 0.5541], ["O", "1a", 0.0304, 0.8044, 0.6116], ["O", "1a", 0.0542, 0.9038, 0.2666], ["O", "1a", 0.0924, 0.7459, 0.9411], ["O", "1a", 0.1008, 0.3199, 0.4685], ["O", "1a", 0.1817, 0.4228, 0.9234], ["O", "1a", 0.2451, 0.5808, 0.4288], ["O", "1a", 0.2592, 0.0551, 0.9058], ["O", "1a", 0.3138, 0.4742, 0.105], ["O", "1a", 0.4102, 0.5909, 0.7451], ["O", "1a", 0.4228, 0.2385, 0.5805], ["O", "1a", 0.4256, 0.9138, 0.1871], ["O", "1a", 0.4688, 0.1056, 0.3141], ["O", "1a", 0.5123, 0.885, 0.683], ["O", "1a", 0.5798, 0.4237, 0.2423], ["O", "1a", 0.5926, 0.747, 0.4142], ["O", "1a", 0.6076, 0.032, 0.8047], ["O", "1a", 0.6789, 0.5045, 0.8899], ["O", "1a", 0.7386, 0.4135, 0.5876], ["O", "1a", 0.7458, 0.9455, 0.0941], ["O", "1a", 0.8008, 0.6117, 0.0276], ["O", "1a", 0.8906, 0.6726, 0.518], ["O", "1a", 0.9047, 0.2612, 0.0612], ["O", "1a", 0.9152, 0.1882, 0.4213], ["O", "1a", 0.9416, 0.0962, 0.742]], "relaxed_in": "r²SCAN+U (U = 2.5 eV on Fe and 1.4 eV on Ti)", "starting_structure": "a calculated one from the Materials Project"}, "ground_state": {"method": "r²SCAN+U", "program": "dft", "energy_above_hull_meV_per_atom": 53, "magnetic_order": "ferromagnetic", "kind_of_order_is_decided_in_this_method": false}, "notes_on_the_results": {"notes": ["Those differ slightly, which adds to the error of any difference between the runs, and can by itself fail a check.", "Every transition is moved up by 0.88 eV, which makes the least direct gap 1.88 eV, as in HSE06. The band gap in HSE06 is 1.86 eV, and without a phonon or the flip of a spin nothing is absorbed between the two.", "The transition across r²SCAN+U's least direct gap, at the zone-boundary point k = (0.5, 0.5, 0.5), is forbidden or nearly so: its Kane energy 2|p|²/m is under 0.01 eV. No transition at that point up to 3.0 eV higher has a mean Kane energy of 1 eV.", "The polarisations' onsets lie close together: their spread, from where one reaches 1 per μm to where all do, is 0.08 eV.", "Up to 9 eV, the mean ε₂, smoothed by 0.1 eV, has 6 peaks, of which the lowest in energy and the most prominent are 0.53 at 2.2 eV, 2.8 at 5.3 eV, 2.8 at 6.7 eV and 2.4 at 8.4 eV.", "The mean index doesn't rise from 656 nm to 486, where it is 1.97 and 1.91, so it has no Abbe number.", "Sunlight (AM1.5G) offers 18.1 mA/cm² above the band gap of 1.86 eV, of which a film 500 nm thick on a mirror, with no reflection at its front, absorbs 8.0. With only the radiative loss of a perfect absorber with that gap, a film's efficiency would be 11.3%.", "The remaining notes are on the crystal's structure and ground state.", "The crystal's relaxation began in space group R3 with 36 atoms in the primitive cell, and didn't keep that symmetry.", "The magnetic order is undecided, since the lowest states are too close to rank with confidence."]}, "run_times": {"this_property": ["HSE06 single point with band energies (36 atoms, 3×3×3 k-mesh, bands at 9 k-points, spin-polarised): 44 min on 32 vCPUs (AMD EPYC).", "PBEsol+U single point, 2 runs (36 atoms, 8 k-points, spin-polarised): 35 to 57 s each on 4 vCPUs (AMD EPYC).", "PBEsol+U search for the lowest filling of the orbitals (36 atoms, 8 k-points, spin-polarised, light settings): 11 min on 4 vCPUs (AMD EPYC).", "HSE06 single point with band energies (36 atoms, 3×3×3 k-mesh, bands at 9 k-points, spin-polarised): 3.0 min on 32 vCPUs (AMD EPYC).", "r²SCAN+U single point with independent-particle optics (36 atoms, 144 k-points, 72-point k-mesh for the optics, 258 bands, k·p interpolation between the k-points, spin-polarised): 6.2 min on 16 vCPUs (AMD EPYC).", "r²SCAN+U single point with independent-particle optics (36 atoms, 144 k-points, 1 k-point for the optics, 70 empty bands, spin-polarised): 14 min on 16 vCPUs (AMD EPYC).", "Together these used 31 vCPU-hours."]}}